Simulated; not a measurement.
{"formula": "Rh2ZnGa", "space_group": "P4/mmm", "property": "plasma frequency and Fermi velocity", "method": {"name": "r²SCAN", "program": "The DFT code and BoltzTraP2 26.3.1", "known_error": "In our tests on 28 metals, its plasma frequencies missed the measured ones by 13% in the median and were mostly too high, most of all in the magnets Fe and FeSn, at 1.7 and 2.6 times the measured."}, "notes": ["BoltzTraP2 interpolated the bands from 336 irreducible k-points. The sums over the Fermi surface are at 300 K, without spin–orbit coupling. The plasma frequency is Drude's, unscreened. All electrons are taken to have one mean free path λ, which isn't calculated. Correlations that make electrons heavier are left out."], "structure": {"cell": {"a": 4.227, "c": 2.988}, "sites": [["Rh", "2e", 0, 0.5, 0.5], ["Zn", "1a", 0, 0, 0], ["Ga", "1c", 0.5, 0.5, 0]], "relaxed_in": "r²SCAN", "starting_structure": "a calculated one from the Open Quantum Materials Database"}, "values": {"plasma_frequency_eV": 5.79, "rms_fermi_velocity_1e5_m_per_s": 7.89, "resistivity_times_mean_free_path_1e-16_ohm_m2": 12.1, "lowest_plasma_frequency_eV": 5.72, "highest_plasma_frequency_eV": 5.92, "resistivity_times_mean_free_path_along_best_axis_1e-16_ohm_m2": 11.6, "resistivity_times_mean_free_path_along_worst_axis_1e-16_ohm_m2": 12.4}, "ground_state": {"method": "r²SCAN", "program": "dft", "energy_above_hull_meV_per_atom": 12, "magnetic_order": "none"}, "notes_on_the_results": {"notes": ["The plasma frequency is 5.72 eV in the ab plane and 5.92 along c, with a root mean square of 5.79. On their own k-mesh, these sums have 0.27 states per eV and atom at the Fermi level.", "The resistivity times λ is 12.4 × 10⁻¹⁶ Ω m² in the ab plane and 11.6 along c, with a harmonic mean of 12.1.", "The remaining notes are on the crystal's structure and ground state.", "The crystal lies 12 meV per atom above another structure of this formula, one from the Materials Project in space group Fm-3m."]}, "run_times": {"this_property": ["r²SCAN single point with band energies, 3 runs (4 atoms, 784 k-points): from 8 s (bands at 140 k-points) to 19 s (bands at 320 k-points) on 4 vCPUs, summing to 35 s.", "BoltzTraP2, band interpolation and Boltzmann transport, 2 runs (4 atoms, 5 bands): 9 s (140 irreducible k-points) and 9 s (336 irreducible k-points) on 4 vCPUs (AMD EPYC).", "Together these used 3.5 vCPU-minutes."]}}